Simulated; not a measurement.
{"formula": "KTi(SO4)2·H2O", "space_group": "P2_1/m", "property": "magnetic ordering temperature, exchange couplings and magnons", "method": {"name": "r²SCAN+U (U = 1.4 eV on Ti) fit to collinear orders' energies, with a classical Monte Carlo", "program": "The DFT code and UppASD 6.0.2", "known_error": "On oxides and fluorides with a U it was mostly too low, and came within a quarter of the measured ordering temperature for 7 of 9 in our first test but only 1 of 11 in a second, where it gave 0.1 to 2 times the measured one, and it was far too high for a ferromagnetic iodide."}, "notes": ["These values belong to the calculated collinear order, which may well not be the real one, and another order would have others.", "The couplings are from the energies of collinear orders, with the relaxed crystal held. 17 runs were made, in cells of up to 60 atoms. The k-meshes have 16 to 32 points.", "The model leaves out anisotropy, which can hold a collinear order against a small gain.", "The Curie–Weiss temperature is much rougher than an ordering temperature, and can have the wrong sign where couplings compete.", "A coupling's neighbours are the number of such pairs that an atom of its first site has, on average.", "With the same couplings, quantum spins S would have mean-field and Curie–Weiss temperatures (S + 1)/S times as large as these classical ones.", "With a U the couplings and magnons may still be too strong. Classical spins order too low, which can hide that in the temperature.", "The remaining notes are on the crystal's structure and ground state.", "r²SCAN+U can choose the wrong magnetic order, or give one to a crystal that really has none.", "A U can give moments to a compound with one d electron that really has none, as it does the metal SrVO₃, and VO₂, whose ions really pair."], "caution": "Some of these results are doubtful; see the notes after them.", "values": {"curie_temperature_K": null, "mean_field_temperature_K": null, "curie_weiss_temperature_K": -2.2, "model_keeps_the_order": false, "magnon_bandwidth_meV": null, "mean_spins_with_what_they_induce_μB": {"Ti": 1.0}, "chief_couplings": [{"pair": "Ti–Ti", "distance_Å": 4.96, "neighbours": 2, "J_meV": -0.09}, {"pair": "Ti–Ti", "distance_Å": 5.29, "neighbours": 2, "J_meV": -0.2}, {"pair": "Ti–Ti", "distance_Å": 5.89, "neighbours": 2, "J_meV": 0.01}, {"pair": "Ti–Ti", "distance_Å": 7.63, "neighbours": 2, "J_meV": 0.0}, {"pair": "Ti–Ti", "distance_Å": 8.72, "neighbours": 2, "J_meV": 0.0}]}, "structure": {"cell": {"a": 7.642, "b": 5.292, "c": 9.101, "beta": 101.56}, "sites": [["K", "2e", 0.0722, 0.25, 0.2183], ["Ti", "2e", 0.586, 0.25, 0.2342], ["H", "2e", 0.4775, 0.25, 0.5027], ["H", "2e", 0.6931, 0.25, 0.5363], ["S", "2e", 0.165, 0.25, 0.644], ["S", "2e", 0.6653, 0.25, 0.8854], ["O", "2e", 0.2496, 0.25, 0.514], ["O", "2e", 0.5625, 0.25, 0.0064], ["O", "2e", 0.5854, 0.25, 0.4593], ["O", "2e", 0.8567, 0.25, 0.9383], ["O", "2e", 0.9715, 0.25, 0.6079], ["O", "4f", 0.2267, 0.023, 0.7416], ["O", "4f", 0.3887, 0.523, 0.2116]], "relaxed_in": "r²SCAN+U (U = 1.4 eV on Ti)", "starting_structure": "a measured one from the Crystallography Open Database"}, "ground_state": {"method": "r²SCAN+U", "program": "dft", "energy_above_hull_meV_per_atom": 4, "magnetic_order": "ferromagnetic", "kind_of_order_is_decided_in_this_method": false}, "notes_on_the_results": {"notes": ["They are fitted to E = −Σ J e·e over pairs of unit vectors, so a positive J favours parallel spins. There are 7 couplings, out to 9.1 Å, which take in those of longer bonds. Of the couplings, 2 are too small to tell from none, and taken as none. The fit has no separate term for one bond within that reach. The fit misses the energies by 0.00 meV per spin, where those energies span 0.50 meV per spin. One of the orders lies 0.49 meV per spin below the calculated order.", "All of one atom's couplings add up to: Ti −0.58 meV.", "Cooled in UppASD, the model ends in a spiral or canted state, 0.50 meV per spin below this order. In that state the Ti–Ti pairs at 4.96 Å that are parallel in this order have a mean cosine of −0.12, and the Ti–Ti pairs at 5.29 Å that are parallel in this order have a mean cosine of −0.97.", "In a classical Monte Carlo (UppASD) the cooled state orders at 0.13 K, against 1.6 K in mean field. Since that state isn't the collinear order that was calculated, neither of its temperatures is given as a value. Its couplings of over a twentieth of the strongest join the spins only into chains. The Monte Carlo's figure then rests on what little holds the order together, and on the shape of the sample that was simulated, so it isn't given as a value. Whether and where the real crystal orders would also depend on quantum fluctuations and on the anisotropy, which is left out.", "The remaining notes are on the crystal's structure and ground state.", "The magnetic order is undecided, since the lowest states are too close to rank with confidence.", "The gap depends on the order: in r²SCAN+U and on the same k-points, another state, with opposed spins and no net moment, has a gap that is 0.18 eV wider."]}, "run_times": {"this_property": ["r²SCAN+U single point, 17 runs (spin-polarised): from 10 s (30 atoms, 32 k-points) to 27 s (60 atoms, 16 k-points) on 16 vCPUs (AMD EPYC), summing to 5.6 min.", "UppASD, classical Heisenberg Monte Carlo temperature scan with the model's ground state (2 spins and 10 couplings per cell, supercells of some thousands of spins): 38 s on 16 vCPUs (AMD EPYC).", "Together these used 1.7 vCPU-hours."]}}